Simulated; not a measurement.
{"formula": "CsRbCdBr4", "space_group": "P2_1/m", "property": "band gap", "method": {"name": "HSE06, without phonons or spin–orbit coupling, but for the values that name the coupling", "program": "dft"}, "structure": {"cell": {"a": 7.099, "b": 7.664, "c": 10.366, "beta": 111.55}, "sites": [["Cs", "2e", 0.1953, 0.25, 0.4125], ["Rb", "2e", 0.3083, 0.25, 0.9657], ["Cd", "2e", 0.6935, 0.25, 0.7864], ["Br", "2e", 0.8793, 0.25, 0.0553], ["Br", "2e", 0.9216, 0.25, 0.6436], ["Br", "4f", 0.5488, 0.016, 0.2713]], "relaxed_in": "r²SCAN+rVV10", "starting_structure": "a calculated one from the Alexandria database"}, "values": {"band_gap_eV": 4.39, "gap_type": "direct", "valence_top_at": "Γ", "conduction_bottom_at": "Γ", "least_direct_gap_eV": 4.39, "band_gap_with_spin_orbit_eV": 4.32}, "ground_state": {"method": "r²SCAN+rVV10", "program": "dft", "energy_above_hull_meV_per_atom": 30, "band_gap_eV": 3.73, "magnetic_order": "none"}, "notes_on_the_results": {"notes": ["The gap with spin–orbit coupling is HSE06's, less the 0.07 eV that the coupling takes from the gap in r²SCAN on this structure."], "on_the_method": {"known_error": "In our tests on ten ionic halides to which it gave 4 to 6 eV, HSE06 was 1.1 to 2.6 eV narrower than the measured band gap."}}, "run_times": {"this_property": ["HSE06 single point with band energies (14 atoms, 12 k-points, bands at 6 k-points): 17 s on 16 vCPUs (AMD EPYC).", "r²SCAN single point, 2 runs (14 atoms): 14 s (24 k-points) and 46 s (72 k-points) on 4 vCPUs (Intel Xeon).", "r²SCAN single point with band energies (14 atoms, 24 k-points, bands at 55 k-points): 7 s on 16 vCPUs (AMD EPYC).", "r²SCAN single point with band energies (14 atoms, 24 k-points, bands at 5 k-points): 17 s on 4 vCPUs (Intel Xeon).", "r²SCAN+SOC single point with band energies (14 atoms, 24 k-points, with a search for the band edges over many further k-points): 19 s on 16 vCPUs (AMD EPYC).", "Together these used 17 vCPU-minutes.", "Of these, the runs added for a study of the band edges with spin–orbit coupling (methods run: r²SCAN, r²SCAN+SOC) used 12 vCPU-minutes.", "A calculation may also rest on runs that weren't added for it."]}}